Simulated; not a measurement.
{"formula": "BaSi2As2", "space_group": "P4_2mc", "property": "relaxed structure and formation energy", "method": {"name": "r²SCAN+rVV10", "program": "dft", "known_error": "On compounds with a large volume per atom in our tests, it missed measured formation enthalpies by 0.06 eV per atom and volumes by 1.7% on average. Its competing phases and elements may have used any of our builds. Put on one zero, their energies agreed within 0.13 meV per atom in nine of ten, but about one magnetic run in fifty ended in another state."}, "notes": ["A learned potential took the relaxation's first steps, and DFT finished it. No distortion of lower symmetry was looked for, except any that an order of spins or orbitals brings, so the crystal may be unstable against one.", "The hull is built from a list of measured and predicted phases of these elements, in the same method. Most of those were relaxed by a learned potential and then loosely by DFT, which in a few left the potential's cell as it was.", "A label such as Ba1 counts that element's sites, in the structure's order.", "The formation energy is relative to bcc Ba, diamond Si and grey As.", "Our list of phases has no other structure of this formula, so none was compared."], "caution": "Some of these results are doubtful; see the notes after them.", "values": {"formation_energy_eV_per_atom": -0.662, "energy_above_hull_meV_per_atom": 1, "cohesive_energy_eV_per_atom": 4.26, "band_gap_eV": 0.49, "gap_is_direct": false, "least_direct_gap_eV": 0.61, "density_g_per_cm3": 4.57, "volume_Å3_per_atom": 24.95, "magnetic_order": "none", "dimensions_of_bonding": 3, "is_polar": true, "nearest_neighbours_Å": {"Si–As": 2.35, "Ba–As": 3.36}, "neighbours": {"Ba1": "8 As (4 at 3.36 and 4 at 3.41 Å) [BaAs₈ cube]", "Ba2": "8 As (4 at 3.42 and 4 at 3.48 Å) [BaAs₈ cube]", "Si1": "2 As at 2.35 Å and 2 Si at 2.39 and 2.50 Å", "Si2": "2 As at 2.35 Å and 2 Si at 2.39 and 2.50 Å", "As": "2 Si at 2.35 Å (102° apart) and 4 Ba at 3.36 to 3.48 Å"}, "shortest_distances_of_other_pairs_Å": {"Ba–Si": 3.79, "Ba–Ba": 3.84}, "lowest_mixture_of_other_formulas": [{"formula": "Ba3Si4As6", "space_group": "P2_1/m", "share_of_atoms": 0.867, "formation_energy_eV_per_atom": -0.766, "structure_is_by_analogy": true}, {"formula": "Si", "share_of_atoms": 0.133}], "energy_above_that_mixture_meV_per_atom": 1}, "structure": {"cell": {"a": 7.672, "c": 8.476}, "sites": [["Ba", "2a", 0, 0, 0], ["Ba", "2c", 0, 0.5, 0.026], ["Si", "4e", 0.163, 0.5, 0.6036], ["Si", "4e", 0.3374, 0.5, 0.3701], ["As", "8f", 0.2339, 0.2526, 0.755]], "relaxed_in": "r²SCAN+rVV10", "before_relaxation": {"source": "a guess, made by putting other elements into another crystal's structure, and relaxing or resizing it with learned potentials", "space_group": "P4_2mc", "cell": {"a": 7.732, "c": 8.481}, "sites": [["Ba", "2a", 0, 0, 0], ["Ba", "2c", 0, 0.5, 0.02], ["Si", "4e", 0.1628, 0.5, 0.6015], ["Si", "4e", 0.3386, 0.5, 0.3678], ["As", "8f", 0.2353, 0.2536, 0.7518]]}}, "notes_on_the_results": {"notes": ["With a gap as narrow as this crystal's, r²SCAN+rVV10 can put the wrong valley lowest, as it does in Ge.", "Through its 8 As, Ba1 shares faces with 4 Ba, and edges with 4 Ba. Through its 8 As, Ba2 shares faces with 2 Ba, edges with 4 Ba, and corners with 8 Ba. That count leaves out Si.", "The relaxed crystal is itself among the listed phases, one built by analogy with a form of BaGe₂As₂.", "No moments survive from a start with parallel spins.", "The band gap is indirect, from Γ to R. The least direct gap lies at Γ.", "In r²SCAN+rVV10, a gap as narrow as this crystal's is often half the real one, or less."]}, "run_times": {"relaxation_and_ground_state": ["The learned potential PET-MAD, first guess at the structure, which DFT may not use (20 atoms): 15 s on 4 vCPUs (AMD EPYC).", "r²SCAN+rVV10 single point (20 atoms, 3×3×3 k-mesh, spin-polarised): 32 s on 4 vCPUs (AMD EPYC).", "r²SCAN+rVV10 single point (20 atoms, 5×5×5 k-mesh): 11 s on 16 vCPUs (AMD EPYC).", "r²SCAN+rVV10 relaxation (20 atoms, 36 k-points, 5 steps): 12 s on 16 vCPUs (AMD EPYC).", "r²SCAN+rVV10 single point with band energies, 3 runs (20 atoms, 48 k-points): from 12 s (bands at 10 k-points) to 26 s (bands at 54 k-points) on 16 vCPUs (AMD EPYC), summing to 52 s.", "Together these used 23 vCPU-minutes."]}}